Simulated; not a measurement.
{"formula": "Nb2Te3O11", "space_group": "P2_12_12", "property": "band gap", "method": {"name": "HSE06, without phonons or spin–orbit coupling, but for the values that name the coupling", "program": "dft", "known_error": "In our tests on 25 oxides of early transition metals to which it gave 2 to 4 eV, HSE06 missed the measured gap, mostly an edge of absorption, by 0.4 eV on average, and was usually too wide."}, "notes": ["The change that spin–orbit coupling makes to the gap is from HSE06 made self-consistent with it.", "Coordinates of k are in the reciprocal axes of the conventional cell."], "values": {"band_gap_eV": 3.88, "gap_type": "direct", "valence_top_at": "zone-boundary point k = (0.5, 0.5, 0.5)", "conduction_bottom_at": "zone-boundary point k = (0.5, 0.5, 0.5)", "least_direct_gap_eV": 3.88, "band_gap_with_spin_orbit_eV": 3.86, "gap_type_with_spin_orbit": "indirect, but nearly direct", "least_direct_gap_with_spin_orbit_eV": 3.87}, "structure": {"cell": {"a": 7.8, "b": 15.764, "c": 4.028}, "sites": [["Nb", "4c", 0.1284, 0.3983, 0.2523], ["Te", "2a", 0, 0, 0.1372], ["Te", "4c", 0.1902, 0.2032, 0.8587], ["O", "2b", 0, 0.5, 0.1959], ["O", "4c", 0.0819, 0.6722, 0.2114], ["O", "4c", 0.1366, 0.1148, 0.1597], ["O", "4c", 0.1461, 0.9563, 0.8063], ["O", "4c", 0.1485, 0.3933, 0.697], ["O", "4c", 0.2486, 0.782, 0.8123]], "relaxed_in": "r²SCAN", "starting_structure": "a measured one from the Crystallography Open Database"}, "ground_state": {"method": "r²SCAN", "program": "dft", "energy_above_hull_meV_per_atom": 0, "band_gap_eV": 3.03, "band_gap_with_spin_orbit_eV": 3.01, "magnetic_order": "none"}, "run_times": {"this_property": ["HSE06 single point with band energies, 2 runs (32 atoms): 36 s (8 k-points, bands at 1 k-point) and 65 s (18 k-points, bands at 2 k-points) on 16 vCPUs.", "HSE06+SOC single point with band energies (32 atoms, 8 k-points, bands at 1 k-point): 2.7 min on 32 vCPUs (AMD EPYC).", "Together these used 1.9 vCPU-hours."]}}